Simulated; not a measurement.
{"formula": "Sr2ZnIrO6", "space_group": "I4/m", "property": "relaxed structure and formation energy", "method": {"name": "r²SCAN", "program": "dft", "known_error": "On oxides and halides in our tests, it missed measured formation enthalpies by 0.07 eV per atom and volumes by 1% on average. Its competing phases and elements may have used any of our builds. Put on one zero, their energies agreed within 0.13 meV per atom in nine of ten, but about one magnetic run in fifty ended in another state."}, "notes": ["A learned potential took the relaxation's first steps, and DFT finished it. No distortion of lower symmetry was looked for, except any that an order of spins or orbitals brings, so the crystal may be unstable against one.", "The values with spin–orbit coupling rest on a further run, with no atom moved and the spins started along c. All the others leave it out.", "The hull is built from a list of measured and predicted phases of these elements, in the same method. Most of those were relaxed by a learned potential and then loosely by DFT, which in a few left the potential's cell as it was.", "In our tests the cohesive energies of 22 transition metals missed by 0.4 eV per atom on average, and a compound carries its elements' errors in proportion.", "A label such as O1 counts that element's sites, in the structure's order.", "The formation energy is relative to fcc Sr (ferromagnetic in r²SCAN, unlike the real metal; the moments lower that metal by about 8 meV per Sr atom), hcp Zn, fcc Ir and O₂ molecules.", "Our list of phases has no other structure of this formula, so none was compared.", "Its gap is called direct or indirect in the zone of the magnetic cell, which is twice as large as the crystal's primitive cell and folds its bands.", "The magnetic orders were compared without spin–orbit coupling, which is strong on Ir, and can change which is lowest.", "r²SCAN can choose the wrong magnetic order, or give one to a crystal that really has none."], "caution": "Some of these results are doubtful; see the notes after them.", "values": {"formation_energy_eV_per_atom": -2.009, "energy_above_hull_meV_per_atom": 0, "cohesive_energy_eV_per_atom": 4.93, "band_gap_eV": 0.61, "gap_is_direct": false, "least_direct_gap_eV": 0.84, "density_g_per_cm3": 7.11, "volume_Å3_per_atom": 12.35, "magnetic_order": "antiferromagnetic", "kind_of_order_is_decided_in_this_method": true, "net_moment_μB_per_formula_unit": 0.0, "formation_energy_with_spin_orbit_eV_per_atom": -2.017, "band_gap_with_spin_orbit_eV": 0.57, "dimensions_of_bonding": 3, "is_polar": false, "nearest_neighbours_Å": {"Ir–O": 1.93, "Zn–O": 2.05, "Sr–O": 2.58}, "neighbours": {"Sr": "12 O (4 at 2.58, 4 at 2.77 and 4 at 3.05 Å) [distorted SrO₁₂ cuboctahedron]", "Zn": "6 O (4 at 2.05 and 2 at 2.09 Å) [ZnO₆ octahedron]", "Ir": "6 O at 1.93 Å [IrO₆ octahedron]", "O1": "1 Ir at 1.93 Å, 1 Zn at 2.09 Å (Ir–O–Zn 180°) and 4 Sr at 2.77 Å", "O2": "1 Ir at 1.93 Å, 1 Zn at 2.05 Å (Ir–O–Zn 160°) and 4 Sr (2 at 2.58 and 2 at 3.05 Å)"}, "shortest_distances_of_other_pairs_Å": {"Sr–Zn": 3.42, "Sr–Ir": 3.42, "Sr–Sr": 3.92, "Zn–Ir": 3.92}, "lowest_mixture_of_other_formulas": [{"formula": "Sr7Ir4O19", "space_group": "C2/m", "share_of_atoms": 0.6, "formation_energy_eV_per_atom": -1.987, "structure_is_by_analogy": true}, {"formula": "ZnO", "space_group": "P6_3mc", "share_of_atoms": 0.2, "formation_energy_eV_per_atom": -1.636, "structure_is_from": "the Materials Project"}, {"formula": "Sr3IrO6", "space_group": "P1", "share_of_atoms": 0.2, "formation_energy_eV_per_atom": -2.306, "structure_is_by_analogy": true}], "energy_above_that_mixture_meV_per_atom": -28}, "structure": {"cell": {"a": 5.543, "c": 8.038}, "sites": [["Sr", "4d", 0, 0.5, 0.25], ["Zn", "2a", 0, 0, 0], ["Ir", "2b", 0, 0, 0.5], ["O", "4e", 0, 0, 0.2597], ["O", "8h", 0.2147, 0.3015, 0]], "relaxed_in": "r²SCAN", "before_relaxation": {"source": "a calculated one from the Open Quantum Materials Database", "space_group": "I4/m", "cell": {"a": 5.546, "c": 8.121}, "sites": [["Sr", "4d", 0, 0.5, 0.25], ["Zn", "2a", 0, 0, 0], ["Ir", "2b", 0, 0, 0.5], ["O", "4e", 0, 0, 0.2595], ["O", "8h", 0.2063, 0.308, 0]]}}, "notes_on_the_results": {"notes": ["Through its 12 O, Sr shares faces with 6 Sr, 4 Zn and 4 Ir, and corners with 12 Sr. Through its 6 O, Zn shares faces with 8 Sr, and corners with 6 Ir. Through its 6 O, Ir shares faces with 8 Sr, and corners with 6 Zn.", "The relaxed crystal is itself among the listed phases, one from OQMD.", "Without a U, the gap in r²SCAN of a compound with moments on an open d shell can be several times too narrow."]}, "run_times": {"relaxation_and_ground_state": ["The learned potential PET-MAD, first guess at the structure, which DFT may not use (10 atoms): 12 s on 4 vCPUs (AMD EPYC).", "r²SCAN single point, 7 runs: from 7 s (10 atoms, 144 k-points, light settings) to 15 s (20 atoms, 72 k-points, spin-polarised, light settings) on 4 vCPUs (AMD EPYC), summing to 76 s.", "r²SCAN single point, 4 runs (spin-polarised): from 7 s (20 atoms, 72 k-points, light settings) to 13 s (10 atoms, 8×8×8 k-mesh) on 16 vCPUs (AMD EPYC), summing to 38 s.", "r²SCAN relaxation, 2 runs (spin-polarised): 6 s (10 atoms, 144 k-points, 6 steps) and 12 s (20 atoms, 150 k-points, 5 steps) on 16 vCPUs (AMD EPYC).", "r²SCAN single point with band energies, 3 runs (20 atoms, spin-polarised): from 8 s (75 k-points, bands at 11 k-points) to 21 s (150 k-points, bands at 99 k-points) on 16 vCPUs (AMD EPYC), summing to 40 s.", "r²SCAN+SOC single point with band energies (20 atoms, 75 k-points, bands at 11 k-points): 68 s on 16 vCPUs (AMD EPYC).", "Together these used 50 vCPU-minutes."]}}